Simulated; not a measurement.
{"formula": "AcZn2PN4", "space_group": "I-42m", "property": "electric field gradients and quadrupole couplings", "method": {"name": "r²SCAN", "program": "dft", "known_error": "In our tests on 74 crystals, 83 quadrupole couplings of various elements lay typically 10% from the measured ones, and within 25% four times in five, though small ones can be far off."}, "notes": ["The gradients are for atoms at rest. Vzz is the tensor's principal value of largest size. A coupling is the size of eQVzz/h, for the isotope's tabulated quadrupole moment Q (Stone, IAEA, INDC(NDS)-0833, 2021).", "We haven't compared a gradient at Ac with measurement, so the known error doesn't cover it.", "The values leave out spin–orbit coupling.", "The remaining notes are on the crystal's structure and ground state.", "The gap in r²SCAN is typically 20 to 30% too narrow, by our tests."], "values": {"sites": {"Zn": {"Vzz_1e21_V_per_m2": 8.13, "asymmetry": 0.0, "isotope": "67Zn", "quadrupole_coupling_size_MHz": 24.0, "highest_NQR_line_MHz": 7.19}, "Ac": {"Vzz_1e21_V_per_m2": 14.2, "asymmetry": 0.0}, "P": {"Vzz_1e21_V_per_m2": -0.29, "asymmetry": 0.0}, "N": {"Vzz_1e21_V_per_m2": -4.81, "asymmetry": 0.16, "Vzz_axis": "at 82° to its shortest bond (to P)", "isotope": "14N", "quadrupole_coupling_size_MHz": 2.38, "highest_NQR_line_MHz": 1.88}}}, "structure": {"cell": {"a": 5.306, "c": 7.093}, "sites": [["Zn", "4d", 0, 0.5, 0.25], ["Ac", "2a", 0, 0, 0], ["P", "2b", 0, 0, 0.5], ["N", "8i", 0.1811, 0.1811, 0.3646]], "relaxed_in": "r²SCAN", "starting_structure": "a calculated one from the Alexandria database"}, "ground_state": {"method": "r²SCAN", "program": "dft", "energy_above_hull_meV_per_atom": 0, "magnetic_order": "none"}, "notes_on_the_results": {"notes": ["By Löwdin's projections, N's p orbital along the axis of Vzz holds 1.60 electrons, and the two across it 1.45 each on average. These counts move charge from anions to cations, so they compare only between sites with like neighbours, and to about 0.03 electron. In our tests an imbalance of under 0.2 electron followed the gradient poorly."]}, "run_times": {"this_property": ["r²SCAN single point with electric field gradients (8 atoms, 7×7×7 k-mesh): 16 s on 4 vCPUs (Intel Xeon).", "r²SCAN single point (8 atoms, 7×7×7 k-mesh): 19 s on 4 vCPUs (Intel Xeon).", "Together these used 2.3 vCPU-minutes."]}}